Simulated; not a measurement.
{"formula": "MgTiMo(PO4)3", "space_group": "R3c", "property": "band gap and magnetic moments under pressure", "method": {"name": "r²SCAN+U (U = 1.4 eV on Ti and 2.7 eV on Mo), from cells of slightly less and more volume with the shape and atoms relaxed, at 0 K", "program": "dft", "known_error": "In our tests of r²SCAN on nine mostly stiff crystals without moments, the gap's dE/d ln V was on average 1.0 eV from the measured one and its dE/dP 7 meV per GPa, though a soft crystal's error per GPa can be many times that, and those tests say nothing of a magnet's slopes."}, "notes": ["The remaining notes are on the crystal's structure and ground state.", "The gap in r²SCAN+U may be too narrow, but a U on Mo or W can also open a gap in a crystal that is really a metal.", "r²SCAN+U can choose the wrong magnetic order, or give one to a crystal that really has none."], "caution": "Some of these results are doubtful; see the notes after them.", "structure": {"cell": {"a": 8.663, "c": 20.751}, "sites": [["Mg", "6a", 0, 0, -0.0015], ["Ti", "6a", 0, 0, 0.1441], ["Mo", "6a", 0, 0, 0.3573], ["P", "18b", 0.0084, 0.3013, 0.2489], ["O", "18b", 0.0111, 0.1877, 0.9246], ["O", "18b", 0.0246, 0.2152, 0.3088], ["O", "18b", 0.1434, 0.4782, 0.8555], ["O", "18b", 0.1736, 0.4886, 0.2389]], "relaxed_in": "r²SCAN+U (U = 1.4 eV on Ti and 2.7 eV on Mo)", "starting_structure": "a calculated one from the Materials Project"}, "values": {"gap_slope_with_pressure_meV_per_GPa": -1.5, "gap_slope_with_log_volume_eV": 0.19, "least_direct_gap_slope_with_log_volume_eV": 0.19, "log_moment_slope_with_log_volume": 0.04, "hydrostatic_bulk_modulus_GPa": 128}, "ground_state": {"method": "r²SCAN+U", "program": "dft", "energy_above_hull_meV_per_atom": 34, "band_gap_eV": 1.26, "magnetic_order": "ferromagnetic", "kind_of_order_is_decided_in_this_method": false}, "notes_on_the_results": {"notes": ["With 2% less and more volume (steps of 0.02 in ln V), and the shape and atoms relaxed, in the same magnetic order, the pressure changes by +2.68 and −2.43 GPa, which is a bulk modulus of 128 GPa. Each 1% of volume changes a by 0.26% and c by 0.49%.", "The r²SCAN+U gap changes by −2 meV when squeezed and by +6 meV when stretched, so dE/d ln V is 0.19 eV and dE/dP is −1.5 meV per GPa. The two sides differ, so that slope is rough.", "The gap stays direct, so the least direct gap has nearly the same slope.", "The integral of the spin density's size, which is 0.17 μB per atom, changes by −0.09% when squeezed and by +0.08% when stretched, so d ln m/d ln V is 0.04. The net moment doesn't change.", "A slope of under 1 eV in the volume is within the method's error, so even its sign is unsure.", "The remaining notes are on the crystal's structure and ground state.", "The magnetic order is undecided, since the lowest states are too close to rank with confidence.", "The gap depends on the order: in r²SCAN+U and on the same k-points, another state, with opposed spins and no net moment, has a gap that is 0.17 eV wider."]}, "run_times": {"this_property": ["r²SCAN+U relaxation in a fixed cell, 5 runs (36 atoms, 108 k-points, spin-polarised): from 47 s (4 steps) to 2.8 min (6 steps) on 16 vCPUs, summing to 7.3 min.", "r²SCAN+U single point with band energies, 3 runs (36 atoms, 108 k-points, spin-polarised): from 35 s to 43 s (both of those: bands at 24 k-points) on 16 vCPUs (AMD EPYC), summing to 1.9 min.", "Together these used 2.5 vCPU-hours."]}}